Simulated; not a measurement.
{"formula": "TaPt3Al2", "space_group": "P4/mmm", "property": "Bader charges", "method": {"name": "r²SCAN, with Bader's analysis of the density", "program": "our DFT code", "known_error": "In our tests on over 100 crystals, our DFT code's and VASP's mean charges of an element differed by 0.01 e in the median, and by about 0.3 e at most, in perchlorates, where our DFT code's match a calculation with all the electrons."}, "notes": ["Sites are numbered by element in the order of the structure's list, and are given only where an element's atoms differ by 0.05 e or more.", "A Bader charge is not an oxidation state: in a salt it's usually smaller, and in an alloy it also counts how the atoms share the space.", "Our own script averages the atoms' charges, and gives any maximum of the density on a bond between two like atoms of a non-metal or metalloid to those atoms.", "Electrons between the atoms, as in an electride, count as an atom's unless the density has a maximum there.", "The values leave out spin–orbit coupling."], "structure": {"cell": {"a": 2.839, "c": 11.112}, "sites": [["Ta", "1a", 0, 0, 0], ["Pt", "1d", 0.5, 0.5, 0.5], ["Pt", "2h", 0.5, 0.5, 0.1834], ["Al", "2g", 0, 0, 0.3394]], "relaxed_in": "r²SCAN", "starting_structure": "a calculated one from the Alexandria database"}, "values": {"mean_charges_e": {"Ta": 1.15, "Pt": -1.81, "Al": 2.13}, "charges_of_unlike_sites_e": {"Pt1": -2.01, "Pt2": -1.7}, "mean_basin_volumes_Å3": {"Ta": 13.7, "Pt": 21.9, "Al": 5.1}}, "ground_state": {"method": "r²SCAN", "program": "our DFT code", "energy_above_hull_meV_per_atom": 87, "magnetic_order": "none"}, "run_times": {"this_property": ["Our DFT code, r²SCAN single point with Bader charges (6 atoms, 972 k-points): 11 s on 4 vCPUs (AMD EPYC)."]}}